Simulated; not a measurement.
{"property": "core-level binding energies and their shifts (XPS)", "surface": "bare Ru(0001)", "species": "EtCOOH (propionic acid), adsorbed whole. 1 of its O is bonded to 1 Ru of the surface.", "structure_from": "r²SCAN+rVV10 in our DFT code relaxed it, after a search with a learned potential. It's the lowest structure found in which the adsorbate stays whole, and its reactions, which may lead lower, weren't searched for. In that functional it lies at -1.17 eV from the clean slab and the free adsorbate.", "series": ["Core levels after adsorption of the carboxylic acids, RCOOH, on bare Ru(0001), changing the group R", "Core levels after adsorption of ethyl compounds, EtX, on bare Ru(0001), changing the head group X", "Core levels after adsorption of EtCOOH on the close-packed faces of bare metals, changing the metal", "Core levels after adsorption of EtCOOH on the metals, nitrides and oxides that meet in selective deposition, changing the surface", "Core levels after adsorption of EtCOOH on Ru(0001), changing how the surface is ended"], "slab": "The slab was cut from the bulk crystal, with 4 atomic layers. The lowest 2 are held at the bulk's places. Here its cell has 64 Ru, 3 C, 2 O and 6 H in all, on 1.01 nm², which makes 0.99 of the added species per nm².", "definition": "A binding energy is the energy that takes one electron out of that atom's core shell, with the other electrons relaxed and the nuclei held, as in the main line of an X-ray photoelectron spectrum (XPS). It counts from the Fermi level. For a shift from a gas, the clean face's work function is added. A shift is this line less the other, so that a positive one is a higher binding energy. Its initial-state part is the change in the depth of the shell's Kohn–Sham level without a hole, and its final-state part is the rest, which is negative where the hole is better screened. Satellites, multiplets and vibrations are left out.", "method": "Plane-wave PAW DFT in VASP 6.6.1, in r²SCAN, RPBE and PBEsol, all on that one structure, with a cutoff of 450 eV, real-space projectors, Gaussian smearing of 0.15 eV, a shifted 3×3 mesh, and the Coulomb kernel cut off across the vacuum. The PAW files are Ru, C, O and H. Each energy is the difference of two self-consistent total energies, with and without the hole (ΔSCF). The hole is spherical and has no spin, and the rest of the core is frozen. The runs have no spin. The electron goes to the Fermi level. Our own classical correction, for a charge and its mirror image with the calculated dipole, takes out the repulsion of the hole's periodic images. Charges are Bader's, from critic2, and count the hole's own. They're only a rough guide to a shift, since a hole makes its atom's basin swell, and the border between two atoms of one element moves easily. So a species' gain of Bader electrons overstates what the hole draws from the slab, most of all where its atom is bonded to the surface. A bond here is a distance within about 0.4 Å of the sum of two covalent radii.", "scale": "The calculation gives only differences, so each functional is made to match one measured line of each element, which no shift depends on: O 1s at 539.9 eV in H2O gas (as given by Ozaki et al., 2016); C 1s at 290.84 eV in CH4 gas (as given by Wang and Chong, 2025); Ru 3d5/2 at 280 eV from the Fermi level in ruthenium (as given by the X-Ray Data Booklet).", "known_errors": "Our lab check was on faces of metals, clean and with atoms or small molecules. r²SCAN missed 19 measured shifts of the substrate's own top atoms by 0.07 eV on average, or 20% of their mean size (RPBE by 0.06 eV and PBEsol by 0.06 eV), and by 0.1 at most, and had the right sign in 15 of the 15 of 0.2 eV or more. It missed 34 binding energies by 0.20 eV on average, or 0.05% (RPBE by 0.26 eV and PBEsol by 0.27 eV), and by 0.7 at most. In a change of those from one species or surface to another it missed by 0.29 eV, or 23% of the changes' mean size. That met our own marks. It had no case like this one, with such a species on this sort of substrate, so these values' errors may be larger. On the molecules by which we chose the PAW files, r²SCAN's shifts differed on average from those of all-electron PySCF, whose whole core relaxes, by 0.03 eV for O (2%; 8 molecules; 0.05 eV in the final-state part alone), 0.05 eV for C (1%; 10 molecules; 0.03 eV in the final-state part alone) and 0.34 eV for Ru (5%; 3 molecules; 0.07 eV in the final-state part alone). In tests on Al, Cu or Ru, a line moved by 0.02 eV on average and 0.07 at most with the holes twice as far apart, at the same coverage (6 holes, in PBEsol); by 0.01 eV on average and 0.02 at most with a finer k-mesh (6 holes, in PBEsol); by 0.04 eV on average and 0.14 at most with a cutoff of 600 eV and exact projectors (6 holes, in r²SCAN). At the top of a tall species the holes' distance moved one by 0.11 eV. No thicker slab of a metal was tested. No shift of a surface species from a free molecule was checked against measurements, and such a one also has the error of the face's vacuum level. The lines are for this coverage, and include the field of the species in the other cells. In three PBEsol tests outside metals, a quarter of the coverage moved a line by 0.14 to 0.37 eV, or 14 to 27% of the species' change to the vacuum level. A line also depends on its structure: bonds 0.02 Å shorter moved one molecule's Hf 4f by 0.22 eV.", "substrate": {"about": "Its own lines are of a hole in a supercell of 96 atoms of the bulk crystal, at the slab's calculated lattice. The scales' crystals have lattices of their own, so even a pure metal's line can differ a little from the one that sets its scale.", "binding_energy_eV": {"Ru 3d5/2": {"r²SCAN": 279.99, "RPBE": 280.0, "PBEsol": 279.99}}, "clean_face's_work_function_eV": {"r²SCAN": 5.05, "RPBE": 4.87, "PBEsol": 5.17}, "work_function_with_the_species_in_r²SCAN_eV": 4.07}, "lines": [{"line": "O 1s", "atom": "O1", "which_is": "O in EtCOOH, bonded to C, and to Ru of the surface", "atoms_like_it_with_itself": 1, "bond_lengths_ang": {"C": [1.24], "surface Ru": [2.14]}, "height_over_the_clean_face's_outermost_heavy_atom_ang": 2.1, "binding_energy_eV": {"r²SCAN": 532.29, "RPBE": 532.17, "PBEsol": 532.27}, "shifts": [{"from": "free EtCOOH's O bonded to C", "eV": {"r²SCAN": -0.72, "RPBE": -0.92, "PBEsol": -0.68}, "initial-state_part_in_r²SCAN_eV": 2.26, "final-state_part_in_r²SCAN_eV": -2.98}], "in_r²SCAN": {"bader_charge_without_and_with_the_hole_e": [-1.2, -0.75], "species'_gain_of_bader_electrons_with_the_hole": 0.56, "correction_for_the_hole's_images_already_included_eV": -0.02}}, {"line": "C 1s", "atom": "C2", "which_is": "C in EtCOOH, bonded to 2 O and C", "atoms_like_it_with_itself": 1, "bond_lengths_ang": {"O": [1.24, 1.31], "C": [1.49]}, "height_over_the_clean_face's_outermost_heavy_atom_ang": 3.1, "binding_energy_eV": {"r²SCAN": 287.54, "RPBE": 287.31, "PBEsol": 287.43}, "shifts": [{"from": "free EtCOOH's C bonded to 2 O and C", "eV": {"r²SCAN": -2.38, "RPBE": -2.5, "PBEsol": -2.26}, "initial-state_part_in_r²SCAN_eV": 1.65, "final-state_part_in_r²SCAN_eV": -4.03}], "in_r²SCAN": {"bader_charge_without_and_with_the_hole_e": [1.55, 0.36], "species'_gain_of_bader_electrons_with_the_hole": 0.91, "correction_for_the_hole's_images_already_included_eV": 0.0}}, {"line": "O 1s", "atom": "O3", "which_is": "O in EtCOOH, bonded to H and C", "atoms_like_it_with_itself": 1, "bond_lengths_ang": {"H": [1.0], "C": [1.31]}, "height_over_the_clean_face's_outermost_heavy_atom_ang": 3.1, "binding_energy_eV": {"r²SCAN": 533.21, "RPBE": 533.12, "PBEsol": 533.1}, "shifts": [{"from": "free EtCOOH's O bonded to H and C", "eV": {"r²SCAN": -1.75, "RPBE": -1.9, "PBEsol": -1.73}, "initial-state_part_in_r²SCAN_eV": 1.32, "final-state_part_in_r²SCAN_eV": -3.07}], "in_r²SCAN": {"bader_charge_without_and_with_the_hole_e": [-1.23, -0.79], "species'_gain_of_bader_electrons_with_the_hole": 0.63, "correction_for_the_hole's_images_already_included_eV": -0.04}}, {"line": "C 1s", "atom": "C4", "which_is": "C in EtCOOH, bonded to 2 H and 2 C", "atoms_like_it_with_itself": 1, "bond_lengths_ang": {"H": [1.09, 1.09], "C": [1.49, 1.52]}, "height_over_the_clean_face's_outermost_heavy_atom_ang": 4.5, "doubt": "With a hole in every cell the work function is under 2 eV, so the species probably draws too many electrons. In one such test, putting the holes twice as far apart cut those by 30%, and the line by 0.11 eV. The hole draws much of an electron from the slab, although it lies over 4 Å above the surface. That state may be weak in a spectrum, whose main line would then lie higher.", "binding_energy_eV": {"r²SCAN": 285.9, "RPBE": 285.88, "PBEsol": 285.77}, "shifts": [{"from": "free EtCOOH's C bonded to 2 H and 2 C", "eV": {"r²SCAN": -0.49, "RPBE": -0.59, "PBEsol": -0.51}, "initial-state_part_in_r²SCAN_eV": 1.18, "final-state_part_in_r²SCAN_eV": -1.67}], "in_r²SCAN": {"bader_charge_without_and_with_the_hole_e": [0.11, -1.06], "species'_gain_of_bader_electrons_with_the_hole": 0.48, "correction_for_the_hole's_images_already_included_eV": -0.24}}, {"line": "C 1s", "atom": "C5", "which_is": "C in EtCOOH, bonded to 3 H and C", "atoms_like_it_with_itself": 1, "bond_lengths_ang": {"H": [1.09, 1.09, 1.09], "C": [1.52]}, "height_over_the_clean_face's_outermost_heavy_atom_ang": 4.5, "doubt": "With a hole in every cell the work function is under 2 eV, so the species probably draws too many electrons. In one such test, putting the holes twice as far apart cut those by 30%, and the line by 0.11 eV.", "binding_energy_eV": {"r²SCAN": 285.49, "RPBE": 285.54, "PBEsol": 285.36}, "shifts": [{"from": "free EtCOOH's C bonded to 3 H and C", "eV": {"r²SCAN": -0.4, "RPBE": -0.48, "PBEsol": -0.42}, "initial-state_part_in_r²SCAN_eV": 1.01, "final-state_part_in_r²SCAN_eV": -1.41}], "in_r²SCAN": {"bader_charge_without_and_with_the_hole_e": [-0.01, -1.1], "species'_gain_of_bader_electrons_with_the_hole": 0.39, "correction_for_the_hole's_images_already_included_eV": -0.27}}, {"line": "Ru 3d5/2", "atom": "Ru6", "which_is": "surface Ru bonded to 9 Ru, and to O of the species", "atoms_like_it_with_itself": 1, "bond_lengths_ang": {"Ru": "2.60 to 2.73", "species O": [2.14]}, "height_over_the_clean_face's_outermost_heavy_atom_ang": 0.0, "binding_energy_eV": {"r²SCAN": 279.87, "RPBE": 279.87, "PBEsol": 279.9}, "shifts": [{"from": "the substrate's own line", "eV": {"r²SCAN": -0.13, "RPBE": -0.13, "PBEsol": -0.09}, "initial-state_part_in_r²SCAN_eV": -0.08, "final-state_part_in_r²SCAN_eV": -0.05}], "in_r²SCAN": {"bader_charge_without_and_with_the_hole_e": [0.14, -0.14], "correction_for_the_hole's_images_already_included_eV": 0.0}}], "agreement_of_the_functionals": {"shifts_whose_sign_they_agree_on": 5, "shifts_whose_sign_they_disagree_on": 0, "other_shifts_within_0.1_eV_of_zero_in_one_or_more": 1, "their_mean_span": "0.14 eV, or 15% of the shifts' mean size"}, "clean_face's_top_atoms'_binding_energies_in_r²SCAN_eV": ["Ru bonded to 9 Ru, 0.0 Å deep: 279.65", "Ru bonded to 12 Ru, 2.0 Å deep: 280.16"], "structure": {"about": "In Å, with z along the outward normal. The atoms with lines are numbered, and the rest of the species and the slab's nearest atoms follow.", "cell_ang": [[10.788, 0.0, 0.0], [-5.394, 9.343, 0.0], [0.0, 0.0, 22.0]], "atoms": ["O1 0.00 0.00 0.00", "C2 -0.63 0.38 0.99", "O3 -1.77 1.02 0.94", "C4 -0.11 0.12 2.37", "C5 1.22 -0.61 2.39", "Ru6 -0.34 0.18 -2.10", "H 1.55 -0.77 3.41", "H 1.14 -1.58 1.89", "H 1.98 -0.03 1.87", "H -0.89 -0.44 2.90", "H -0.06 1.09 2.88", "H -2.03 1.15 -0.02", "Ru -1.70 2.54 -2.15", "Ru -3.07 0.17 -2.15", "Ru -1.69 0.95 -4.19", "Ru -0.34 -1.38 -4.20", "Ru 1.01 0.95 -4.20", "Ru 1.01 -2.19 -2.16", "Ru 2.38 0.19 -2.16", "Ru 1.02 2.53 -2.15", "Ru -1.70 -2.18 -2.15", "Ru -4.38 2.51 -2.15"]}, "run_times": ["the ground state of a slab in VASP, in PBEsol and then RPBE and then r²SCAN (75 atoms): 2,248 s on 16 vCPUs (AMD EPYC).", "a core hole of a slab in VASP, in PBEsol and then RPBE and then r²SCAN, 6 runs (75 atoms): 1,238 to 3,998 s each on 16 vCPUs (AMD EPYC, Intel Xeon)."]}